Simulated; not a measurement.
{"formula": "Ni2GaSeS2", "space_group": "P1", "property": "relaxed structure and formation energy", "method": {"name": "r²SCAN", "program": "dft", "known_error": "On compounds other than oxides and halides in our tests, it missed measured formation enthalpies by 0.06 eV per atom and volumes by 1.6% on average. Its competing phases and elements may have used any of our builds. Put on one zero, their energies agreed within 0.13 meV per atom in nine of ten, but about one magnetic run in fifty ended in another state."}, "notes": ["A learned potential took the relaxation's first steps, and DFT finished it. No distortion of lower symmetry was looked for, except any that an order of spins or orbitals brings, so the crystal may be unstable against one.", "The hull is built from a list of measured and predicted phases of these elements, in the same method. Most of those were relaxed by a learned potential and then loosely by DFT, which in a few left the potential's cell as it was.", "In our tests the cohesive energies of 22 transition metals missed by 0.4 eV per atom on average, and a compound carries its elements' errors in proportion.", "A label such as Ni1 counts that element's sites, in the structure's order.", "Our list of phases has no other structure of this formula, so none was compared.", "Its gap is called direct or indirect in the zone of the magnetic cell, which is twice as large as the crystal's primitive cell and folds its bands.", "r²SCAN's large moments can open a gap in a chalcogenide or pnictide of Fe, Co or Ni that is really a metal, as FeSe is, though a real gap may also be over twice as wide.", "r²SCAN can choose the wrong magnetic order, or give one to a crystal that really has none."], "caution": "Some of these results are doubtful; see the notes after them.", "structure": {"cell": {"a": 6.437, "b": 6.474, "c": 6.561, "alpha": 70, "beta": 78.77, "gamma": 60.87}, "sites": [["Ni", "1a", 0, 0, 0], ["Ni", "1a", 0.0487, 0.4553, 0.4809], ["Ni", "1a", 0.3882, 0.3457, 0.9805], ["Ni", "1a", 0.7027, 0.1789, 0.521], ["Ga", "1a", 0.3555, 0.8129, 0.5114], ["Ga", "1a", 0.7179, 0.6359, 0.0114], ["Se", "1a", 0.3542, 0.9644, 0.1161], ["Se", "1a", 0.7189, 0.7741, 0.6145], ["S", "1a", 0.0341, 0.1035, 0.6423], ["S", "1a", 0.0468, 0.6123, 0.119], ["S", "1a", 0.3486, 0.4431, 0.6221], ["S", "1a", 0.6975, 0.2717, 0.1539]], "relaxed_in": "r²SCAN", "before_relaxation": {"source": "a calculated one from the Open Quantum Materials Database", "space_group": "Cc", "cell": {"a": 6.502, "b": 11.154, "c": 6.443, "beta": 109.42}, "sites": [["Ni", "4a", 0, 0.0821, 0], ["Ni", "4a", 0.0397, 0.2403, 0.5014], ["Ga", "4a", 0.0428, 0.4066, 0.0272], ["Se", "4a", 0.388, 0.0929, 0.1213], ["S", "4a", 0.394, 0.2608, 0.6415], ["S", "4a", 0.4205, 0.4161, 0.1404]]}}, "values": {"formation_energy_eV_per_atom": -0.524, "energy_above_hull_meV_per_atom": 54, "cohesive_energy_eV_per_atom": 3.95, "band_gap_eV": 0.15, "gap_is_direct": false, "least_direct_gap_eV": 0.26, "density_g_per_cm3": 4.89, "volume_Å3_per_atom": 18.69, "magnetic_order": "antiferromagnetic", "kind_of_order_is_decided_in_this_method": true, "net_moment_μB_per_formula_unit": 0.0, "dimensions_of_bonding": 3, "is_polar": true, "nearest_neighbours_Å": {"Ni–S": 2.19, "Ga–S": 2.27, "Ni–Se": 2.4}, "neighbours": {"Ni1, Ni2 and Ni4": "3 S at 2.19 to 2.28 Å and 1 Se at 2.40 to 2.43 Å [NiS₃Se tetrahedron, angles 98 to 122°]", "Ni3": "3 S (2 at 2.25 and 1 at 2.29 Å) and 1 Se at 2.42 Å [NiS₃Se, with angles of 102, 105, 108 and 128°]", "Ga1 and Ga2": "2 S at 2.27 to 2.28 Å and 2 Se at 2.43 to 2.45 Å [GaS₂Se₂ tetrahedron, angles 104 to 113°]", "Se1 and Se2": "2 Ni at 2.40 to 2.43 Å and 2 Ga at 2.43 to 2.45 Å", "S1": "3 Ni (1 at 2.19, 1 at 2.20 and 1 at 2.21 Å) and 1 Ga at 2.28 Å", "S2, S3 and S4": "3 Ni at 2.23 to 2.29 Å and 1 Ga at 2.27 to 2.28 Å"}, "shortest_distances_of_other_pairs_Å": {"Ni–Ni": 3.4, "Ni–Ga": 3.45, "Ga–Ga": 3.81}, "lowest_mixture_of_other_formulas": [{"formula": "Ni2Ga2SeS4", "space_group": "R3m", "share_of_atoms": 0.5, "formation_energy_eV_per_atom": -0.666, "structure_is_from": "our own calculations"}, {"formula": "Ni3S2", "space_group": "R32", "share_of_atoms": 0.278, "formation_energy_eV_per_atom": -0.432, "structure_is_from": "the Materials Project"}, {"formula": "NiGa2Se4", "space_group": "P-3m1", "share_of_atoms": 0.173, "formation_energy_eV_per_atom": -0.619, "structure_is_from": "our own calculations"}, {"formula": "Ni5GaSe2", "space_group": "I4/mmm", "share_of_atoms": 0.049, "formation_energy_eV_per_atom": -0.36, "structure_is_by_analogy": true}], "energy_above_that_mixture_meV_per_atom": 54}, "notes_on_the_results": {"notes": ["The crystal's relaxation began in space group Cc with 12 atoms in the primitive cell, and didn't keep that symmetry.", "Through its 1 Se and 3 S, each Ni shares corners with 7 Ni (Ni–S/Se–Ni 101 to 123°) and 5 Ga. Through its 2 Se and 2 S, each Ga shares corners with 10 Ni and 2 Ga (Ga–Se–Ga 102 to 107°).", "The formation energy is relative to ferromagnetic fcc Ni, α-Ga, trigonal Se and orthorhombic S₈."]}, "run_times": {"relaxation_and_ground_state": ["The learned potential PET-OMat, first guess at the structure, which DFT may not use (12 atoms): 10 s on 4 vCPUs (AMD EPYC).", "r²SCAN single point, 2 runs (12 atoms): 24 s (36 k-points, spin-polarised) and 25 s (6×6×6 k-mesh, light settings) on 4 vCPUs (AMD EPYC).", "r²SCAN single point, 21 runs (spin-polarised): from 19 s (12 atoms, 6×6×6 k-mesh, light settings) to 3.2 min (24 atoms, 224 k-points) on 16 vCPUs (AMD EPYC), summing to 21 min.", "r²SCAN relaxation, 4 runs (spin-polarised): from 79 s (12 atoms, 192 k-points, 11 steps) to 2.7 min (24 atoms, 90 k-points, 6 steps) on 16 vCPUs (AMD EPYC), summing to 7.3 min.", "r²SCAN single point with band energies, 3 runs (24 atoms, 224 k-points, spin-polarised): from 2.1 min (bands at 30 k-points) to 4.0 min (bands at 191 k-points) on 16 vCPUs (AMD EPYC), summing to 8.8 min.", "Together these used 10 vCPU-hours."]}}